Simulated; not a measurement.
{"formula": "Fr2CuMoCl6", "space_group": "Fm-3m", "property": "orbital make-up of the electronic states", "method": {"name": "r²SCAN+U+rVV10 (U = 2.7 eV on Mo), with Löwdin's projections of the states", "program": "our DFT code", "known_error": "In our tests on eleven compounds of Cr to Ni, VASP's U, which acts on other orbitals than our DFT code's, gave the d states 1 to 9 points more of the valence edge, in one made the lowest empty state another band's, and moved the d states' centre up by up to 0.4 eV and the anion's p down by up to 0.6 in the five where those were compared, while another choice of orbitals often changes a share by 10 to 60% of itself."}, "notes": ["Our DFT code projects the states on free atoms' orbitals, made orthogonal by Löwdin's method, and our own script averages over energy, so counts and shares are approximate.", "A shell's centre is the mean energy of the middle 80% of its filled states, over all its element's atoms, and its marks are the means around their 10% and 90% points. Its count includes its share of the bonds, so a formally empty shell has one too.", "Energies are from the valence-band top, and states are counted down to −12 eV, or −17 for Mo 4d and Cl 3p. A shell may have gaps between its marks, so its centre is a mean and needn't be a level. Weight in a distant band can pull a mark far out, and the centre too.", "The U lowers the filled states of the shell that it acts on and raises the empty ones, so these figures depend on its size.", "The shares of the highest filled and the lowest empty state are means over any states that are degenerate with them. Those within 0.3 eV can differ, since a flatter band nearby can outweigh that state.", "The rest of the states lies in shells that aren't named, such as most elements' outer s, or in no orbital, as between the atoms. Most metals' empty p shells aren't projected on, so their neighbours' counts and shares take in part of that weight.", "The values leave out spin–orbit coupling.", "The remaining notes are on the crystal's structure and ground state.", "Nearly all the compounds of Fr from which the hull is built are copies of like elements' compounds, so a missing competing phase is likelier than usual.", "r²SCAN binds monovalent Cu in halides too weakly against divalent Cu and the metal, by 0.3 to 0.5 eV for each Cu atom in our tests against measurement. So it makes the real CuCl, CuBr and CuI unstable, and halides with less Cu too stable.", "r²SCAN+U+rVV10 can choose the wrong magnetic order, or give one to a crystal that really has none."], "caution": "The crystal's structure or ground state is in some doubt; see the notes after the results.", "structure": {"cell": {"a": 10.128}, "sites": [["Fr", "8c", 0.25, 0.25, 0.25], ["Cu", "4a", 0, 0, 0], ["Mo", "4b", 0.5, 0.5, 0.5], ["Cl", "24e", 0.2526, 0, 0]], "relaxed_in": "r²SCAN+U+rVV10 (U = 2.7 eV on Mo)", "starting_structure": "a guess, made by putting other elements into another crystal's structure, with its cell estimated from like compounds, by learned potentials and a fit to DFT's volumes"}, "values": {"filled_shells": {"Cu 3d": {"electrons_per_atom": 9.8, "centre_eV": -0.5, "lower_mark_eV": -2.0, "upper_mark_eV": -0.2}, "Mo 4d": {"electrons_per_atom": 4.5, "centre_eV": -3.58, "lower_mark_eV": null, "upper_mark_eV": -1.2}, "Cl 3p": {"electrons_per_atom": 5.6, "centre_eV": -3.34, "lower_mark_eV": -5.3, "upper_mark_eV": -2.0}}, "shares_within_0.3_eV_of_the_valence_band_top_percent": {"Cu 3d": 83, "Cl 3p": 11, "Mo 4d": 3, "the rest": 3}, "shares_within_0.3_eV_of_the_conduction_band_bottom_percent": {"Mo 4d": 54, "Cl 3p": 11, "Cu 3d": 2, "the rest": 33}, "shares_of_the_highest_filled_state_percent": {"Cu 3d": 81, "Cl 3p": 17, "the rest": 2}, "shares_of_the_lowest_empty_state_percent": {"Mo 4d": 54, "Cl 3p": 7, "Cu 3d": 2, "the rest": 37}}, "ground_state": {"method": "r²SCAN+U+rVV10", "program": "our DFT code", "energy_above_hull_meV_per_atom": 31, "magnetic_order": "antiferromagnetic"}, "notes_on_the_results": {"notes": ["Part of Mo 4d lies far down, among the s bands, which pull its lower mark down to −7.2 eV, so that isn't given as a value.", "The remaining notes are on the crystal's structure and ground state.", "The gap in r²SCAN+U+rVV10 may be too narrow, but a U on Mo or W can also open a gap in a crystal that is really a metal."]}, "run_times": {"this_property": ["Our DFT code, r²SCAN+U+rVV10 single point with density of states (20 atoms, 48 k-points, 384-point k-mesh for the density of states, spin-polarised): 69 s on 16 vCPUs (Intel Xeon)."]}}